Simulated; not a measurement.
{"reaction": "Fe(EtCp)2 → Fe(EtCp) + EtCp", "what": "Loss of EtCp from bis(ethylcyclopentadienyl)iron as a radical, in the gas", "ligands": {"EtCp": "ethylcyclopentadienyl"}, "about": "Each species is calculated as one uncharged molecule in vacuum, in its lowest form found, whatever its form in a real solid, liquid or vapour. Molecules are chosen to fill series, and some have never been made.", "series": ["Loss of EtCp from M(EtCp)2 as a radical, in the gas", "Loss of X from FeX2 as a radical, in the gas"], "method": {"program": "The DFT code, in Gaussian basis sets, with all electrons and scalar relativity (X2C).", "structures": "Shapes, conformers and spins were searched with the learned potential OrbMol-v2. The lowest few of each spin were then relaxed in PBE0-D3(BJ), which also gave the harmonic vibrations. That used x2c-TZVPPall on C and H, and the energies' basis on other atoms.", "energies": "Single points on those structures, each with a search for lower electronic states, in x2c-TZVPPall (quadruple zeta from K on) with added diffuse functions, and with no counterpoise correction. Open shells are unrestricted, and so is a singlet where that lowers it. Each species has the spin that is lowest in ωB97M-V, which is the main method. ωB97M(2) is a double hybrid. Its second-order term can fail badly for a partly filled d shell, above all in the first row.", "CCSD(T)": "On restricted Hartree–Fock orbitals, in x2c-TZVPPall, plus MP2's change on going to x2c-QZVPPall with added diffuse functions. Hf to Hg instead have cc-pwCVTZ-PP and cc-pwCVQZ-PP, with core potentials. The valence is correlated, with any shells just under it, and the rest is frozen. It isn't extrapolated to a complete basis.", "thermal_terms": "An ideal gas at 1 bar, of rigid rotors with PBE0-D3(BJ)'s unscaled harmonic vibrations. The entropy of modes under about 100 cm⁻¹ is damped by Grimme's formula. Only one conformer counts, so entropies and free energies of floppy molecules are rough. All the methods share these terms, and the spin–orbit shift.", "charges_and_bond_orders": "Intrinsic charges and spin populations come from the DFT code's own form of intrinsic atomic orbitals, and bond orders are Wiberg–Mayer indices in similar orbitals.", "spin_orbit_coupling": "Only degenerate radicals' first-order lowering is counted, from their PBE0 orbitals, or for a free atom from the DFT code's built-in PBE atom."}, "check_against_measurements": "This reaction counts as unchecked, as the check had too few cases like it. On 30 measured transition metals' bond enthalpies (nearly all to F, Cl or methyl, and none of them to Zr or Hf), ωB97M-V is off by a mean of 18 kJ/mol (4.8%), and passes the marks that were set beforehand.", "check_of_the_search": "Of 139 random reactions that were searched again, with 2.5 times the effort and other random starts, 0 of 263 species and 2 of 32 saddles came out over 4 kJ/mol lower. The largest fall in a barrier was 41 kJ/mol (13%). The reaction enthalpies moved by a mean of 0.1 kJ/mol (0.04%). That leaves out 1 whose repeat hadn't ended.", "doubts": ["Some of these results are doubtful; see the notes after them."], "products_less_reactants": {"enthalpy_at_298_K_kJ_per_mol": {"ωB97M-V": 422.4, "PBE0-D3(BJ)": 381.3, "r²SCAN-D4": 447.4, "ωB97M(2)": 624.3, "CCSD(T)": 493.1}, "agreement": "The 5 values agree on its sign. They span 243 kJ/mol, or 58% of ωB97M-V's.", "its_parts_kJ_per_mol": {"ωB97M-V electronic energy": 438.5, "spin–orbit shift": 0.0, "PBE0-D3(BJ) zero-point energy": -21.4, "heating to 298 K": 5.2}, "PBE0-D3(BJ)_entropy_at_298_K_J_per_mol_K": 247, "ωB97M-V_Gibbs_energy_at_1_bar_kJ_per_mol": {"298 K": 349, "500 K": 298, "700 K": 248}, "D3(BJ)_dispersion's_part_of_PBE0's_value_kJ_per_mol": 25.2}, "the_broken_bond_in_PBE0-D3(BJ)": {"ligand": "EtCp", "binds": "by 5 of its 5 possible donor atoms", "distances_Å": {"Fe–C": [2.032, 2.033, 2.033, 2.038, 2.052]}, "sum_of_those_bonds'_orders": 1.64, "ligand's_intrinsic_charge_e": -0.39, "ligand's_Bader_charge_e": -0.39, "electronic_energy_to_part_the_unrelaxed_fragments_kJ_per_mol": 490, "their_relaxation_afterwards_kJ_per_mol": {"the rest": -72, "the ligand": -20}}, "ceilings_on_the_rate": {"method": "A rough ceiling, as no path was searched: the equilibrium constant, times the rate at which the two products would rejoin if every collision of hard spheres 5 Å across did so, and at most kT/h. A barrier to rejoining, a change of spin or the need to line up makes the real rate lower, perhaps by powers of ten. It's the forward rate alone, in the high-pressure limit, so a small molecule at a reactor's pressure can be far slower, and a surface far faster. The rates aren't checked against measurements, and an error of 10 kJ/mol changes one 8-fold at 300 °C. The methods share their entropies, whose error can be tenfold too, and isn't in the spread.", "200 °C": {"log10_of_the_rate_per_s": {"ωB97M-V": -23.9, "PBE0-D3(BJ)": -19.4, "r²SCAN-D4": -26.7, "ωB97M(2)": -46.2, "CCSD(T)": -31.7}, "spread_across_methods_in_powers_of_ten": 26.8, "in_ωB97M-V": {"set_by": "the products' parting", "ΔH_kJ_per_mol": 422, "log10_of_the_prefactor_of_exp(−ΔH/RT)_per_s": 22.7}}, "300 °C": {"log10_of_the_rate_per_s": {"ωB97M-V": -15.8, "PBE0-D3(BJ)": -12.1, "r²SCAN-D4": -18.1, "ωB97M(2)": -34.2, "CCSD(T)": -22.3}, "spread_across_methods_in_powers_of_ten": 22.1, "in_ωB97M-V": {"set_by": "the products' parting", "ΔH_kJ_per_mol": 422, "log10_of_the_prefactor_of_exp(−ΔH/RT)_per_s": 22.6}}, "400 °C": {"log10_of_the_rate_per_s": {"ωB97M-V": -10.1, "PBE0-D3(BJ)": -6.9, "r²SCAN-D4": -12.1, "ωB97M(2)": -25.8, "CCSD(T)": -15.6}, "spread_across_methods_in_powers_of_ten": 18.9, "in_ωB97M-V": {"set_by": "the products' parting", "ΔH_kJ_per_mol": 421, "log10_of_the_prefactor_of_exp(−ΔH/RT)_per_s": 22.6}}}, "species": [{"species": "Fe(EtCp)2", "name": "bis(ethylcyclopentadienyl)iron", "formula": "C14H18Fe", "spin": "singlet", "spins_tried": ["singlet", "triplet", "quintet"], "starts_relaxed": {"by the learned potential": 98, "by DFT, until clearly higher": 6}, "in_PBE0-D3(BJ)": {"bonds_to_the_centre": [{"ligand": "EtCp", "count": 2, "binds": "by 5 of its 5 possible donor atoms", "distances_Å": {"Fe–C": [2.033, 2.034, 2.034, 2.037, 2.047]}, "sum_of_those_bonds'_orders": 1.63, "ligand's_intrinsic_charge_e": -0.4}], "angles_degrees": {"EtCp–Fe–EtCp": [179]}, "centre's_charge_e": {"intrinsic": 0.78, "Bader": 0.78}, "dipole_moment_D": 0.51, "highest_filled_level_eV": -5.7, "orbital_gap_eV": 5.52, "zero_point_energy_kJ_per_mol": 744.6, "entropy_at_298_K_J_per_mol_K": 488, "strongest_harmonic_infrared_bands_[cm⁻¹,km/mol]": [[493, 22], [835, 45], [3031, 31], [3049, 75], [3126, 117]], "atoms_Å": "Fe 0.000 0.000 0.000; C 0.781 -0.186 1.872; C 1.325 0.961 1.229; C 2.769 1.272 1.026; C 3.357 2.053 2.197; C 0.233 1.811 0.897; C -0.970 1.194 1.329; C -0.631 -0.045 1.933; H 1.348 -1.033 2.229; H 3.330 0.345 0.887; H 2.889 1.849 0.104; H 3.271 1.485 3.125; H 4.413 2.276 2.031; H 2.829 2.998 2.339; H 0.311 2.752 0.374; H -1.968 1.580 1.188; H -1.325 -0.766 2.336; C 0.153 -1.789 -0.965; C 1.035 -0.843 -1.559; C 2.511 -0.981 -1.745; C 3.158 -2.022 -0.848; C 0.237 0.248 -2.004; C -1.122 -0.026 -1.694; C -1.173 -1.288 -1.048; H 0.446 -2.716 -0.497; H 2.983 -0.007 -1.588; H 2.705 -1.240 -2.792; H 2.784 -3.023 -1.070; H 2.952 -1.818 0.204; H 4.240 -2.037 -0.987; H 0.611 1.145 -2.476; H -1.960 0.627 -1.882; H -2.057 -1.766 -0.656"}}, {"species": "Fe(EtCp)", "name": "(ethylcyclopentadienyl)iron", "formula": "C7H9Fe", "spin": "sextet", "⟨S²⟩_in_ωB97M-V": 8.76, "spins_tried": ["doublet", "quartet", "sextet"], "electronic_energies_of_other_low_spins_over_this_one_kJ_per_mol": {"quartet": {"ωB97M-V": 9.0, "PBE0-D3(BJ)": 38.4, "r²SCAN-D4": 33.2, "ωB97M(2)": 10.7}}, "starts_relaxed": {"by the learned potential": 74, "by DFT, until clearly higher": 5}, "in_PBE0-D3(BJ)": {"bonds_to_the_centre": [{"ligand": "EtCp", "count": 1, "binds": "by 5 of its 5 possible donor atoms", "distances_Å": {"Fe–C": [2.253, 2.254, 2.298, 2.3, 2.343]}, "sum_of_those_bonds'_orders": 0.82, "ligand's_intrinsic_charge_e": -0.71}], "centre's_charge_e": {"intrinsic": 0.71, "Bader": 0.52}, "centre's_intrinsic_spin_population": 4.67, "dipole_moment_D": 1.07, "highest_filled_level_eV": -4.83, "orbital_gap_eV": 2.99, "zero_point_energy_kJ_per_mol": 366.3, "entropy_at_298_K_J_per_mol_K": 390, "strongest_harmonic_infrared_bands_[cm⁻¹,km/mol]": [[301, 22], [798, 99], [861, 34], [3050, 49], [3128, 59]], "atoms_Å": "Fe 0.000 0.000 0.000; C 1.413 1.466 1.065; C 1.410 0.287 1.849; C 1.006 0.177 3.283; C 2.177 0.427 4.229; C 1.909 -0.757 1.034; C 2.230 -0.226 -0.241; C 1.922 1.156 -0.221; H 1.077 2.437 1.397; H 0.591 -0.816 3.471; H 0.208 0.893 3.495; H 2.592 1.425 4.078; H 2.978 -0.294 4.055; H 1.864 0.343 5.271; H 2.020 -1.788 1.338; H 2.636 -0.777 -1.075; H 2.050 1.849 -1.038"}}, {"species": "EtCp", "name": "ethylcyclopentadienyl radical", "formula": "C7H9", "smiles": "CCC1=CC=C[CH]1", "spin": "doublet", "⟨S²⟩_in_ωB97M-V": 0.765}], "notes_on_the_results": {"doubts": ["ωB97M-V's reaction energy is 71 kJ/mol below CCSD(T)'s 509 (both electronic), so the main value is unsure.", "The reaction energy by ωB97M(2) lies 177 kJ/mol outside the range of ωB97M-V, PBE0-D3(BJ) and r²SCAN-D4. Either side may be wrong, as where one determinant describes a species badly.", "In ωB97M-V the quartet of Fe(EtCp) is only 9 kJ/mol higher, which is too little to be sure of its spin."]}, "run_times": ["search over shapes, conformers and spins, with the learned potential OrbMol-v2, 3 runs (16 to 33 atoms): 31 to 864 s each on 4 vCPUs (AMD EPYC).", "PBE0-D3(BJ) relaxations and vibrations, in the DFT code (33 atoms): 2,101 s on 16 vCPUs (AMD EPYC).", "single points in four functionals, with PBE0's charges and bond orders, in the DFT code (33 atoms): 1,631 s on 16 vCPUs (AMD EPYC).", "PBE0-D3(BJ) relaxations and vibrations, in the DFT code, 2 runs (16 to 17 atoms): 40 to 1,507 s each on 8 vCPUs (AMD EPYC).", "single points in four functionals, with PBE0's charges and bond orders, in the DFT code, 3 runs (16 to 17 atoms): 56 to 848 s each on 8 vCPUs (AMD EPYC).", "CCSD(T) in a triple-zeta basis, and MP2 in a quadruple-zeta one, in the DFT code (33 atoms): 155 s on one H200.", "CCSD(T) in a triple-zeta basis, and MP2 in a quadruple-zeta one, in the DFT code, in which at least one calculation stopped for want of memory (17 atoms): 427 s on 16 vCPUs (AMD EPYC).", "CCSD(T) in a triple-zeta basis, and MP2 in a quadruple-zeta one, in the DFT code (17 atoms): 2,771 s on 32 vCPUs (AMD EPYC).", "CCSD(T) in a triple-zeta basis, and MP2 in a quadruple-zeta one, in the DFT code (16 atoms): 399 s on 16 vCPUs (AMD EPYC).", "PBE0-D3(BJ) single points of the two unrelaxed fragments, in the DFT code (17 atoms): 52 s on 8 vCPUs (AMD EPYC)."]}